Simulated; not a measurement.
{"material": "amorphous SiO₂/largely crystalline HfO₂ with an oxide layer of 75% Dy and 25% Tl", "family": "dipole layers between amorphous silica and largely crystalline hafnia", "design": {"dopant": "Tl", "codopant": "Dy", "share": 75}, "added_cations_1e14_per_cm2": {"Dy": 5.44, "Tl": 1.81}, "method": "Learned potentials made this structure. NEP89 quenched the two films, and PET-MAD relaxed them, and then, with every mass set to 25 u, melted the middle of the stack at 5000 K, held it at 3200 K for 4.5 ps, cooled it to 1400 K in 9 ps and then to 100 K, and relaxed it. r²SCAN in our DFT code at 500 eV (PAW, Γ point, dipole correction) then relaxed it for up to 12 steps, towards 0.12 eV/Å. Atoms tagged 0 stayed where the potentials put them, and those tagged 2 moved as one body. The undoped stacks' and crystalline oxides' values were calculated beforehand in our DFT code, with the same PAW files. A threshold shift is the vacuum step of a blank, which is the same stack with a layer of HfO₂, less this stack's. The learned potential is poor for open 4f shells, so it melted Y in place of Dy, and only the DFT relaxation tells the two apart. There Dy is trivalent, with its 4f electrons held in the core, so their levels are left out of the gap.", "check_against_measurements": "This method missed its check: for six elements, differences between mean shifts were 0.32 V off, where 0.25 was allowed and predicting no change gives 0.44. That supports a large change's direction, and not its size. The other quantities are unchecked. Measured with Dy alone, in other stacks: about −0.25 V from a 1 nm cap, of which an unknown share reached the interface (Van Elshocht et al., Journal of Vacuum Science and Technology B 27, 209, 2009). No measured shift was compared for Tl.", "limits": "There is no silicon channel, gate metal or fixed charge, and the layer was put at the interface by hand. The potentials have no explicit long-range electrostatics. PET-MAD's energies favour large dipoles more than r²SCAN's do, so it probably exaggerates differences between layers. The slab's free faces can set its gap. The melt's height is fixed by an assumed volume for each oxide, which the added thickness mostly repeats.", "note": "This is one small glass. Its step scatters from glass to glass by 0.6 to 1.2 V, depending on the layer, so only the mean of many is a prediction. A state's shares are as our DFT code divides it among the atoms, and another division would give other shares.", "caution": "Some of these results are doubtful; see the notes after them.", "zero_of_the_shifts": "The blank only adds HfO₂ to HfO₂, which should shift nothing, yet its vacuum step lies 0.26 ± 0.05 V from that of the stack with no layer, for an unknown cause. So the zero of these shifts is unsure by about that much, and those from the blank were mostly more negative than the measured ones.", "threshold_shift_of_all_cells_V": {"mean": -0.504, "standard_error": 0.078, "cells": 124, "mean_from_the_stack_with_no_layer": -0.222}, "r2SCAN": {"vacuum_step_hafnia_less_silica_eV": -1.158, "slab_gap_eV": 3.735, "highest_filled_state_shares": {"O": 0.64, "Si": 0.01, "Hf": 0.01, "Dy": 0.02, "Tl": 0.32}, "lowest_empty_state_shares": {"O": 0.43, "Si": 0.0, "Hf": 0.56, "Dy": 0.01, "Tl": 0.0}, "threshold_shift_V": -0.401, "largest_force_left_eV_per_angstrom": 0.064, "dopants": {"Dy": {"effective_coordination_number": 4.65, "oxygen_bond_angstrom": 2.209, "share_of_its_oxygens_on_Si": 0.61, "share_of_its_oxygens_on_Hf": 0.43}, "Tl": {"effective_coordination_number": 5.26, "oxygen_bond_angstrom": 2.828, "share_of_its_oxygens_on_Si": 0.92, "share_of_its_oxygens_on_Hf": 0.08}}, "Si_O_Si_bridges": 38, "oxygens_on_one_Si": 19, "O_O_bonds": 0}, "structure_from_the_learned_potentials": {"cell_angstrom": [10.5, 10.5, 29.0], "elements": "O O Si O O O O Si Si O O Si O O O Si O O Si Si Si O O Si O O O Si O O Si Si O O O O O Si Si O O O Si Si O O Si O O Si O O O O O O O O O Si O Si Si O O O O Si Si O O Si O Hf O Hf O Hf Hf O O Hf Hf O O O O Hf O O O O O O O Hf O Hf O Hf O Hf O O Hf O O Hf O O O Hf O Hf O O O O O Hf O O O Hf O O O O Hf Hf O Hf Hf Hf O O O Hf O O O O O Hf O Dy O O O Dy O O Dy O Dy Dy O Dy O Tl Tl O", "tags": "011101000101001110010010000011001100010010101110111010100001101011110111112211121121222211222112111112122111222222221111121112121221121222211222111111111111111111", "positions_angstrom": [[2.293, 9.936, 7.081], [7.529, 0.315, 10.166], [2.101, 4.69, 16.324], [7.714, 8.756, 15.272], [10.026, 10.475, 7.287], [0.976, 6.4, 12.362], [7.614, 9.796, 5.978], [3.198, 8.731, 6.487], [0.568, 2.601, 8.554], [5.031, 1.912, 12.396], [9.346, 1.275, 5.19], [4.113, 1.561, 11.063], [1.461, 1.271, 8.562], [9.196, 4.045, 5.321], [8.684, 1.578, 14.648], [6.802, 6.867, 9.393], [8.069, 8.573, 18.509], [6.15, 9.936, 8.133], [1.002, 10.329, 7.981], [9.393, 1.252, 13.237], [3.392, 6.002, 7.363], [3.493, 7.612, 7.64], [9.623, 4.885, 11.158], [0.441, 7.893, 5.687], [5.853, 1.203, 6.172], [0.282, 7.858, 7.328], [1.754, 5.787, 7.43], [6.083, 5.442, 6.629], [6.093, 6.447, 10.748], [4.838, 0.382, 10.244], [0.398, 6.431, 8.139], [9.341, 2.633, 6.11], [8.821, 10.369, 12.62], [3.858, 2.832, 10.139], [2.081, 8.043, 5.415], [0.166, 2.857, 7.012], [4.703, 9.292, 6.005], [3.058, 4.155, 9.639], [6.062, 10.117, 6.517], [10.09, 9.16, 5.106], [3.992, 0.343, 14.176], [6.029, 2.026, 8.632], [4.379, 1.922, 13.91], [9.2, 10.286, 5.881], [0.64, 9.543, 9.385], [1.57, 3.755, 9.099], [1.754, 1.957, 12.654], [9.614, 5.577, 7.543], [1.072, 3.251, 11.891], [4.261, 9.976, 15.563], [9.925, 2.619, 9.726], [6.267, 6.156, 8.072], [3.017, 5.185, 10.832], [4.55, 5.86, 6.162], [3.128, 10.226, 16.639], [10.116, 6.56, 5.175], [7.469, 5.895, 5.856], [5.995, 3.833, 6.633], [8.076, 2.392, 7.09], [6.214, 0.545, 9.339], [3.147, 5.391, 15.262], [9.087, 5.544, 5.966], [10.033, 3.331, 11.196], [3.85, 4.76, 8.333], [9.288, 7.538, 11.594], [2.896, 2.696, 13.634], [7.915, 7.915, 9.244], [10.322, 6.378, 11.252], [6.465, 2.39, 7.115], [4.348, 6.552, 12.879], [0.446, 6.604, 9.718], [5.86, 6.97, 12.364], [4.399, 5.762, 18.816], [8.082, 0.12, 19.535], [4.652, 0.498, 21.885], [8.144, 1.759, 23.464], [0.855, 4.176, 15.438], [1.188, 5.552, 19.474], [4.128, 3.598, 18.863], [6.39, 2.91, 23.893], [6.717, 6.226, 13.532], [6.743, 8.924, 16.982], [9.89, 4.345, 22.362], [8.307, 5.495, 18.992], [4.651, 5.747, 21.879], [9.897, 0.469, 23.838], [1.14, 0.503, 21.88], [4.646, 7.007, 23.461], [9.642, 9.421, 20.331], [6.162, 8.553, 12.358], [9.9, 8.16, 23.891], [8.147, 8.475, 22.078], [4.649, 8.474, 22.072], [2.996, 3.477, 17.133], [9.401, 1.676, 19.856], [4.645, 1.76, 23.464], [6.411, 6.836, 16.859], [4.425, 7.639, 19.812], [8.137, 2.988, 17.548], [6.364, 1.985, 16.874], [7.523, 0.338, 17.578], [1.142, 1.76, 23.463], [0.55, 1.121, 13.278], [1.141, 3.227, 22.071], [1.143, 7.01, 23.458], [2.461, 7.133, 19.771], [10.367, 7.041, 19.639], [8.163, 3.346, 19.558], [6.4, 0.469, 23.836], [4.644, 3.221, 22.069], [2.893, 5.718, 23.823], [9.897, 9.597, 22.364], [8.14, 5.753, 21.88], [2.892, 4.34, 22.359], [8.141, 3.226, 22.073], [1.135, 5.75, 21.878], [1.568, 5.636, 17.538], [2.614, 4.254, 20.183], [0.963, 1.282, 16.021], [6.382, 5.596, 18.416], [1.166, 0.44, 18.822], [2.894, 8.157, 23.889], [3.149, 1.872, 19.694], [4.776, 0.386, 19.649], [6.368, 7.027, 19.956], [6.395, 5.718, 23.837], [6.39, 9.756, 20.356], [6.394, 8.159, 23.894], [2.244, 1.38, 17.384], [6.4, 9.593, 22.367], [8.152, 0.502, 21.882], [0.893, 2.192, 19.972], [8.427, 7.315, 20.013], [6.393, 4.344, 22.363], [6.335, 4.173, 20.142], [9.892, 2.911, 23.891], [2.894, 0.468, 23.831], [8.146, 7.007, 23.465], [2.893, 2.909, 23.889], [3.248, 9.543, 20.268], [4.984, 9.036, 18.415], [1.146, 8.477, 22.067], [9.89, 5.719, 23.833], [2.897, 9.593, 22.364], [9.104, 2.497, 12.201], [6.939, 9.955, 13.755], [0.776, 2.931, 18.195], [4.689, 8.453, 15.306], [2.652, 1.051, 11.638], [9.112, 9.397, 10.456], [5.781, 0.076, 15.911], [5.357, 2.515, 15.026], [2.578, 5.19, 12.923], [5.709, 3.9, 17.493], [9.98, 2.694, 16.233], [1.156, 8.904, 19.584], [10.124, 4.105, 20.266], [5.108, 6.37, 15.109], [4.704, 1.578, 17.932], [9.044, 6.745, 14.345], [2.668, 8.517, 10.674], [6.706, 1.692, 19.63]]}, "structure_after_r2SCAN": {"cell_angstrom": [10.5, 10.5, 29.0], "elements": "O O Si O O O O Si Si O O Si O O O Si O O Si Si Si O O Si O O O Si O O Si Si O O O O O Si Si O O O Si Si O O Si O O Si O O O O O O O O O Si O Si Si O O O O Si Si O O Si O Hf O Hf O Hf Hf O O Hf Hf O O O O Hf O O O O O O O Hf O Hf O Hf O Hf O O Hf O O Hf O O O Hf O Hf O O O O O Hf O O O Hf O O O O Hf Hf O Hf Hf Hf O O O Hf O O O O O Hf O Dy O O O Dy O O Dy O Dy Dy O Dy O Tl Tl O", "tags": "011101000101001110010010000011001100010010101110111010100001101011110111112211121121222211222112111112122111222222221111121112121221121222211222111111111111111111", "positions_angstrom": [[2.293, 9.936, 7.081], [7.498, 0.306, 10.179], [2.192, 4.623, 16.105], [7.745, 8.76, 14.971], [10.026, 10.475, 7.287], [0.992, 6.437, 12.321], [7.614, 9.796, 5.978], [3.198, 8.731, 6.487], [0.568, 2.601, 8.554], [5.01, 1.888, 12.211], [9.346, 1.275, 5.19], [4.047, 1.508, 10.926], [1.461, 1.271, 8.562], [9.196, 4.045, 5.321], [8.68, 1.561, 14.568], [6.834, 6.9, 9.343], [8.138, 8.51, 18.222], [6.15, 9.936, 8.133], [1.002, 10.329, 7.981], [9.374, 1.242, 13.151], [3.392, 6.002, 7.363], [3.493, 7.612, 7.64], [9.622, 4.904, 11.135], [0.441, 7.893, 5.687], [5.853, 1.203, 6.172], [0.282, 7.858, 7.328], [1.754, 5.787, 7.43], [6.083, 5.442, 6.629], [6.093, 6.446, 10.657], [4.784, 0.316, 10.148], [0.398, 6.431, 8.139], [9.341, 2.633, 6.11], [8.809, 10.376, 12.51], [3.803, 2.759, 9.987], [2.081, 8.043, 5.415], [0.166, 2.857, 7.012], [4.703, 9.292, 6.005], [3.042, 4.131, 9.607], [6.062, 10.117, 6.517], [10.09, 9.16, 5.106], [4.061, 0.264, 13.97], [6.029, 2.026, 8.632], [4.402, 1.861, 13.728], [9.2, 10.286, 5.881], [0.647, 9.537, 9.372], [1.542, 3.78, 9.08], [1.737, 1.931, 12.567], [9.614, 5.577, 7.543], [1.06, 3.253, 11.851], [4.317, 9.902, 15.364], [9.913, 2.621, 9.71], [6.267, 6.156, 8.072], [3.04, 5.117, 10.83], [4.55, 5.86, 6.162], [3.174, 10.156, 16.424], [10.116, 6.56, 5.175], [7.469, 5.895, 5.856], [5.995, 3.833, 6.633], [8.076, 2.392, 7.09], [6.201, 0.54, 9.329], [3.249, 5.344, 15.093], [9.087, 5.544, 5.966], [10.018, 3.351, 11.171], [3.85, 4.76, 8.333], [9.278, 7.555, 11.56], [2.91, 2.618, 13.534], [7.968, 7.92, 9.172], [10.317, 6.394, 11.237], [6.465, 2.39, 7.115], [4.325, 6.549, 12.776], [0.451, 6.61, 9.71], [5.825, 6.961, 12.241], [4.471, 5.701, 18.489], [8.161, 0.053, 19.227], [4.701, 0.421, 21.566], [8.193, 1.682, 23.144], [0.993, 4.135, 15.129], [1.232, 5.464, 19.193], [4.261, 3.532, 18.635], [6.439, 2.834, 23.573], [6.724, 6.197, 13.352], [6.811, 8.868, 16.702], [9.939, 4.268, 22.042], [8.367, 5.415, 18.717], [4.7, 5.67, 21.56], [9.946, 0.392, 23.519], [1.19, 0.426, 21.561], [4.695, 6.93, 23.142], [9.716, 9.343, 20.019], [6.091, 8.547, 12.198], [9.949, 8.083, 23.571], [8.196, 8.398, 21.758], [4.698, 8.397, 21.753], [3.072, 3.421, 16.9], [9.472, 1.607, 19.563], [4.694, 1.682, 23.144], [6.569, 6.783, 16.574], [4.477, 7.542, 19.519], [8.223, 2.949, 17.286], [6.47, 1.933, 16.606], [7.622, 0.274, 17.285], [1.191, 1.683, 23.143], [0.523, 1.094, 13.166], [1.19, 3.15, 21.752], [1.192, 6.933, 23.138], [2.52, 7.038, 19.49], [10.422, 6.965, 19.314], [8.226, 3.268, 19.275], [6.45, 0.392, 23.516], [4.693, 3.144, 21.75], [2.942, 5.641, 23.504], [9.946, 9.52, 22.045], [8.189, 5.676, 21.561], [2.942, 4.263, 22.039], [8.19, 3.149, 21.754], [1.184, 5.674, 21.558], [1.597, 5.588, 17.261], [2.687, 4.18, 19.886], [1.053, 1.278, 15.766], [6.468, 5.534, 18.109], [1.226, 0.385, 18.537], [2.943, 8.08, 23.57], [3.203, 1.8, 19.398], [4.827, 0.285, 19.327], [6.432, 6.956, 19.65], [6.444, 5.641, 23.518], [6.456, 9.7, 20.044], [6.443, 8.082, 23.575], [2.332, 1.349, 17.13], [6.449, 9.516, 22.047], [8.201, 0.425, 21.563], [0.965, 2.111, 19.692], [8.493, 7.253, 19.717], [6.442, 4.267, 22.044], [6.332, 4.083, 19.813], [9.941, 2.834, 23.571], [2.943, 0.391, 23.512], [8.195, 6.93, 23.146], [2.942, 2.832, 23.57], [3.296, 9.459, 19.947], [5.053, 8.953, 18.12], [1.195, 8.4, 21.748], [9.94, 5.642, 23.514], [2.946, 9.516, 22.045], [9.078, 2.526, 12.173], [6.883, 9.978, 13.518], [0.843, 2.894, 17.932], [4.774, 8.386, 15.144], [2.595, 1.02, 11.527], [9.133, 9.4, 10.394], [5.826, 0.027, 15.694], [5.421, 2.448, 14.797], [2.535, 5.149, 12.9], [5.784, 3.858, 17.173], [10.079, 2.707, 15.997], [1.216, 8.821, 19.243], [10.185, 4.04, 19.969], [5.177, 6.291, 14.936], [4.789, 1.532, 17.66], [9.002, 6.753, 14.258], [2.702, 8.389, 10.716], [6.794, 1.634, 19.293]]}, "notes_on_the_results": {"known_limit": "Where our DFT code holds a lanthanide's 4f shell in the core, it uses pslibrary's PAW files with an added f projector. That projector was set by agreement with VASP, so a repeat in VASP isn't wholly independent. "}, "run_times": ["melt and quench of 2 cells with the learned potential PET-MAD, 64 runs (162 atoms): 2,609 to 7,715 s each on 4 vCPUs (AMD EPYC, Intel Xeon).", "r²SCAN relaxation in our DFT code, 124 runs (162 atoms): 99 to 851 s each on 16 vCPUs (AMD EPYC, Intel Xeon).", "HSE06 single point in our DFT code, 4 runs (162 atoms): 441 to 795 s each on 16 vCPUs (AMD EPYC, Intel Xeon)."]}